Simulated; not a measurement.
{"step": "cyclo[C(CHC)CHCHCHCH]* → cyclo[C(CHC)CCHCHCH]* + H*", "face": "Ni₂Al₃(10-11)", "about": "Part of a network of reactions for the thermal atomic layer deposition of Ni2Al3 on itself. The slab was cut from the crystal at rev-vdW-DF2's lattice (a = 4.023, c = 4.895 Å), and is 8.5 Å thick, with its lowest 56% of atoms held and Al outermost. In rev-vdW-DF2 it had the lowest surface energy of 27 endings of 9 low-index faces that aren't polar, each in its smallest cell, at chemical potentials midway between those of the film's equilibria with its two neighbouring solids. In rev-vdW-DF2's tests of this slab with Cl, CO and an adatom, a finer k-mesh than the energies' moved an energy of adsorption by up to 0.01 eV (0.9%), a wider cell (where the site was the same) by 0.01 eV (0.9%), and more held layers by 0.04 eV (2.9%), where the percentages are of those energies' mean size.", "method": "Plane-wave PAW DFT in our DFT code. rev-vdW-DF2 made the structures and vibrations, from starts that learned potentials proposed, and r²SCAN+rVV10, optB88-vdW and RPBE are single points on those structures. optB88-vdW is close kin to rev-vdW-DF2, so their agreement shows little, and RPBE has no dispersion, so it binds large fragments too weakly. A star marks what is adsorbed. Each fragment is alone in its cell on a clean face, where a film that grows is crowded and rough. Energies are electronic, with no zero-point energy unless they say so. The slab is Al60Ni30, with its lowest 50 atoms held, in a cell of 1.21 nm² by 27.5 Å, with a dipole correction. Its k-mesh is 2×2 shifted for structures and 3×3 for energies, which are extrapolated from a Gaussian smearing of 0.2 eV. Each energy had a search for lower electronic states. rev-vdW-DF2's also tested for a magnet, and the other methods have spin only where it found one. Wavenumbers are with the slab held still, so by the reduced mass the stretch of a bond to one of its atoms is too low, by up to about half where that atom is much the lighter. Reactants and products are each at their lowest found, and apart, from runs that aren't among those timed here. Atoms count as bonded within 1.22 times the sum of their covalent radii plus 0.1 Å, and hollows of different stacking aren't told apart.", "search": "The learned potential PET-MAD began 18 scans and 40 guesses with the bonds half made, and refined the lowest, which it also tried at 24 other places. Another learned potential climbed from 32 copies of the lowest tops. DFT tried 3 of the lowest paths, and a lower one may exist. Moves between sites and conformers are taken to be faster than the step. One calculator jumped between all these structures, which is the likely cause of any warning on its trajectory's energy.", "known_errors": ["Against 15 barriers of small molecules on Ru, Rh, Ir and NiAl, derived from measurements (three are those of functionals that match molecular beams, one of them RPBE), the mean absolute error was 0.41 eV (46% of the mean size) in rev-vdW-DF2, 0.50 (55%) in r²SCAN+rVV10, 0.35 (39%) in optB88-vdW and 0.16 (18%) in RPBE. On average rev-vdW-DF2 put the 7 from the gas 0.56 eV (77%) too low, the 5 splittings on the surface 0.29 eV (31%) too low and the 3 recombinations 0.28 eV (22%) too high. In rev-vdW-DF2, 29 differences between them of over 0.2 eV (0.87 on average) were 58% off, and 86% had the right sign. So rev-vdW-DF2 missed our pass mark (0.2 eV and 25%, with differences under 50% off and 85% right in sign). RPBE met it. Trends between faces are barely tested. No measured case had a halogen, a precursor or a large ligand, or was on Mo or a silicide.", "A random 162 steps were searched again on PET-MAD alone, about three times as hard and from another seed. In rev-vdW-DF2 its top was over 0.1 eV lower (about 14% of a typical barrier) in 24, and that much higher in 11. Only 10 of the lower ones were converged saddles that lead to the products, and those were at most 0.5 eV lower.", "As a test of the program alone, VASP made r²SCAN+rVV10 single points on the same structures for 1099 steps of smaller fragments without spin. Its barriers differed from our DFT code's by a mean 0.004 eV (0.6% of their mean size), and by at most 0.03."], "outcome": "The top is a saddle that was converged on DFT's forces, with a negative curvature along its mode. DFT relaxations from its two sides gave the structures before and after it. Those could stop at 0.05 eV/Å, so either may be a shelf and no true minimum.", "top_above_the_reactants_eV": {"rev-vdW-DF2": 1.41, "r²SCAN+rVV10": 1.52, "optB88-vdW": 1.38, "RPBE": 1.34, "range": "0.18 eV, 13% of their mean size (0.14 eV without RPBE)"}, "reaction_energy_eV": {"rev-vdW-DF2": 0.26, "r²SCAN+rVV10": 0.26, "optB88-vdW": 0.18, "RPBE": 0.2, "range": "0.08 eV, 36% of their mean size (0.08 eV without RPBE)", "signs": "agree"}, "rates": {"about": "By transition-state theory, at kT/h over the highest in free energy of the top and the two sides, with no tunnelling, diffusion or count of equivalent paths. Where two fragments meet, a constant is per site, and is to be multiplied by both coverages. The adsorbate's atoms vibrate harmonically on a rigid slab, with imaginary modes and those under 50 cm⁻¹ raised to that, which understates the entropy of what is loosely bound.", "°C": [200, 300, 400], "forward": {"rev-vdW-DF2_zero_point_change_to_the_top_eV": -0.18, "rev-vdW-DF2_prefactor_over_the_top_at_300_°C_per_s": "1.6e+13", "log10_rate_constant_per_s": {"rev-vdW-DF2": [0.0, 2.4, 4.0], "r²SCAN+rVV10": [-1.2, 1.4, 3.2], "optB88-vdW": [0.3, 2.6, 4.3], "RPBE": [0.7, 3.0, 4.5], "range": [1.9, 1.6, 1.3], "range_without_RPBE": [1.5, 1.2, 1.1]}}, "backward": {"rev-vdW-DF2_zero_point_change_to_the_top_eV": -0.06, "rev-vdW-DF2_prefactor_over_the_top_at_300_°C_per_s": "7.6e+12", "log10_rate_constant_per_s": {"rev-vdW-DF2": [1.2, 3.2, 4.7], "r²SCAN+rVV10": [0.0, 2.2, 3.9], "optB88-vdW": [0.7, 2.9, 4.4], "RPBE": [1.2, 3.3, 4.8], "range": [1.2, 1.1, 0.9], "range_without_RPBE": [1.2, 1.0, 0.8]}}}, "in_rev-vdW-DF2": {"apart": {"cyclo[C(CHC)CHCHCHCH]*": "C to 4 Al; C to 1 Al (×3)", "cyclo[C(CHC)CCHCHCH]*": "C to 4 Al; C to 1 Al (×2); C to 2 Al", "H*": "H to 1 Al"}, "along_the_path": {"before": {"eV_against_the_top_on_the_structures_mesh": -1.45, "parting_C5–H6_Å": 1.1, "bonded": "C to 4 Al; C to 1 Al (×3)"}, "top": {"eV_against_the_top_on_the_structures_mesh": 0.0, "parting_C5–H6_Å": 1.64, "bonded": "C to 4 Al; C to 1 Al (×2); H to 1 Al"}, "after": {"eV_against_the_top_on_the_structures_mesh": -0.93, "parting_C5–H6_Å": 3.33, "bonded": "C to 4 Al; C to 1 Al (×2); C to 2 Al; H to 1 Al"}}, "at_the_top": {"bonds_to_the_slab_Å": {"C1–Al(s)": [2.02, 2.12, 2.14, 2.2], "C5–Al(s)": [1.99], "H6–Al(s)": [1.85], "C7–Al(s)": [2.11]}, "own_bonds_Å": {"C1–C2": 1.45, "C2–C4": 1.41, "C4–C5": 1.45, "C5–C7": 1.48, "C7–C9": 1.47, "C4–C11": 1.45, "C9–C11": 1.37}, "bader_charge_e": -3.68, "bader_charges_e": {"C1": -2.02, "C2": -0.08, "C4": -0.04, "C5": -0.65, "C7": -0.5, "C9": -0.05, "C11": -0.05}, "work_function_eV": {"clean": 3.87, "with_it": 4.0}, "largest_move_of_a_slab_atom_Å": 0.34, "wavenumbers_cm-1": "1279i 65 128 183 195 261 308 325 393 436 575 607 634 695 718 738 759 810 822 883 923 1008 1010 1048 1069 1119 1173 1230 1280 1326 1419 1481 2972 2985 3095 3114", "structure_Å": "C1 0.00 0.00 0.93; C2 -0.34 0.60 2.21; H3 -1.08 0.10 2.86; C4 0.13 1.86 2.61; C5 1.07 2.60 1.80; H6 2.68 2.36 1.70; C7 0.94 4.02 2.22; H8 1.84 4.64 2.32; C9 0.00 4.02 3.36; H10 -0.26 4.92 3.92; C11 -0.46 2.76 3.59; H12 -1.19 2.47 4.35; Al(s) -1.59 1.04 -0.05; Al(s) 1.69 -0.89 0.02; Al(s) 1.05 1.70 0.02; Al(s) -0.91 -1.55 0.01; Al(s) 3.82 2.51 0.25; Al(s) 0.43 4.52 0.23"}}, "run_times": ["a search for a fragment's poses with the learned potential PET-MAD (102 atoms): 750 s on 16 vCPUs (Intel Xeon).", "a search for a step's saddles with the learned potential PET-MAD (102 atoms): 1,673 s on 16 vCPUs (Intel Xeon).", "rev-vdW-DF2 search for a saddle and its ends in our DFT code, with the learned potential PET-MAD choosing the steps (102 atoms): 1,735 s on 16 vCPUs (Intel Xeon).", "rev-vdW-DF2 relaxation of a slab in our DFT code (90 atoms): 31 s on 16 vCPUs (AMD EPYC).", "rev-vdW-DF2 single point on a slab in our DFT code, with a search for lower electronic states, 3 runs (90 to 102 atoms): 22 to 587 s each on 16 vCPUs (AMD EPYC, Intel Xeon).", "r²SCAN+rVV10 single point on a slab in our DFT code, with a search for lower electronic states, 2 runs (90 to 102 atoms): 134 to 209 s each on 16 vCPUs (AMD EPYC, Intel Xeon).", "optB88-vdW single point on a slab in our DFT code, with a search for lower electronic states, 2 runs (90 to 102 atoms): 123 to 172 s each on 16 vCPUs (Intel Xeon).", "RPBE single point on a slab in our DFT code, with a search for lower electronic states, 2 runs (90 to 102 atoms): 37 to 205 s each on 16 vCPUs (AMD EPYC, Intel Xeon).", "searches for saddles and their ends with a learned potential, and not DFT (102 atoms): 15 s on one shared H100.", "rev-vdW-DF2 force constants of an adsorbate by finite differences in our DFT code, 2 runs (102 atoms): 1,177 to 1,984 s each on 16 vCPUs (Intel Xeon)."]}